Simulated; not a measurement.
{"formula": "MgHgTe2", "space_group": "I-42d", "property": "point defect", "of": {"defect": "Li on Mg's site"}, "method": {"name": "DD-RSH-CAM supercell at one k-point, with the atoms held where r²SCAN+rVV10 left them after a search in PBEsol, and corrected for its size", "program": "VASP 6.6.1, with our DFT code for the band gap and the permittivities, and pydefect 0.10.1 for the correction", "known_error": "Four deep acceptors' levels were 0.4 to 1.2 eV deeper than measured."}, "notes": ["Charges from +1 to −1 were calculated, in a supercell of 48 atoms whose images lie 12.1 Å apart. There, at one mean-value k-point, away from Γ, VASP relaxed nine defect structures with PBEsol, and then, with r²SCAN+rVV10, the best at each charge that the defect held. A relaxation stops, often at its first step in the second functional, once it is predicted to gain under 4 meV more in the first or 8 meV in the second, and that gain is counted. One that runs out of steps may have up to 50 meV left. The size correction (after Kumagai and Oba) uses a static permittivity of 12.3 to 13.8 by axis.", "This Li has no valence electron left to give once the defect's charge is −1, so at +1 the further holes are on the host's atoms. Only the nearest neighbours are listed, so longer bonds may be left out.", "The remaining notes are on the crystal's structure and ground state.", "The gap in r²SCAN+rVV10 is typically 20 to 30% too narrow, by our tests.", "With spin–orbit coupling a gap in r²SCAN+rVV10 is usually too narrow, so it needn't be nearer the real one than the gap without."], "caution": "Some of these results are doubtful; see the notes after them.", "values": {"host_band_gap_eV": 2.02, "stable_charges": [1, -1], "transition_levels": [{"charges": "+1/-1", "above_valence_band_eV": 0.44, "below_conduction_band_eV": 1.58}]}, "structure": {"cell": {"a": 6.464, "c": 13.029}, "sites": [["Mg", "4a", 0, 0, 0], ["Hg", "4b", 0, 0, 0.5], ["Te", "8d", 0.2431, 0.25, 0.125]], "relaxed_in": "r²SCAN+rVV10", "starting_structure": "a calculated one from the Alexandria database"}, "ground_state": {"method": "r²SCAN+rVV10", "program": "our DFT code", "energy_above_hull_meV_per_atom": 15, "magnetic_order": "none"}, "notes_on_the_results": {"notes": ["VASP then ran DD-RSH-CAM on three of the defect's structures and on the perfect cell, with the atoms held. Those are the states that were stable in r²SCAN or might become so, and the hybrid hasn't tested any other charge. The valence-band top is the perfect cell's highest level, moved by r²SCAN's step from its k-point to the true top, and the gap of 2.0 eV is DD-RSH-CAM's by our DFT code. These values leave out spin–orbit coupling, which narrows the ground state's gap by 0.24 eV. DD-RSH-CAM's share of exact exchange falls from 100% at short range to 13% at long range, which is the inverse of the crystal's electronic permittivity, and is half way between at 0.4 Å.", "As the Fermi level rises through the gap, the defect's charge goes from +1 to −1. (+1/−1) lies 0.44 eV above the valence-band top and 1.58 eV below the conduction-band bottom. It takes more than one electron at once (negative U), and there the charge 0 lies 0.27 eV higher.", "Counting from the valence-band top, the study from r²SCAN+rVV10's energies, in HSE06's gap of 1.6 eV, has (+1/−1) at 0.20 eV. That puts (+1/−1) 1.43 eV below HSE06's conduction-band bottom.", "At a charge of −1, it has 4 Te at 2.69 Å, where Mg had 4 Te at 2.78 Å. At a charge of +1, it has 4 Te at 2.61 to 2.77 Å, where Mg had 4 Te at 2.78 Å, and lies 0.5 Å off the site, and 2 Te atoms have moved 0.9 Å off their sites, and two Te have formed a bond of 2.84 Å.", "Another form of this crystal is 3 meV per atom lower, so this one may be unstable to a distortion that this supercell can't hold."]}, "run_times": {"this_property": ["Our DFT code, r²SCAN DFPT permittivity and Born charges with their ground state (8 atoms, 75 k-points, further k-points of its own for the field's response): 27 s on 16 vCPUs (AMD EPYC).", "Our DFT code, RPA@r²SCAN dielectric matrix at one q-point with its ground state (8 atoms, 4 k-points, 1,135 empty bands, 150 eV screening cutoff): 32 s on 16 vCPUs (AMD EPYC).", "Our DFT code, DD-RSH-CAM single point (8 atoms, 75 k-points): 95 s on 16 vCPUs (Intel Xeon).", "Our DFT code, r²SCAN single point, 2 runs (8 atoms): 9 s (32 k-points) and 13 s (147 k-points) on 4 vCPUs (AMD EPYC).", "Our DFT code, r²SCAN single point with band energies, 3 runs (8 atoms): from 9 s (32 k-points, bands at 3 k-points) to 14 s (75 k-points, bands at 4 k-points) on 4 vCPUs (AMD EPYC), summing to 36 s.", "Our DFT code, HSE06 single point (8 atoms, 75 k-points): 50 s on 16 vCPUs (AMD EPYC).", "Our DFT code, r²SCAN DFPT Γ-point phonons, permittivity and Born charges with their ground state (8 atoms, 75 k-points, further k-points of its own for the field's response): 32 s on 16 vCPUs (AMD EPYC).", "pydefect, finite-size charge corrections, 10 runs: 2 to 3 s each on 4 vCPUs (AMD EPYC), summing to 22 s.", "Its runs, timed or not, include those on the perfect crystal, and the semilocal search for the defect's structures."]}}